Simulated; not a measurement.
{"formula": "Sc2TiCu", "space_group": "P4/mmm", "property": "plasma frequency and Fermi velocity", "method": {"name": "r²SCAN", "program": "The DFT code and BoltzTraP2 26.3.1", "known_error": "In our tests on 28 metals, its plasma frequencies missed the measured ones by 13% in the median and were mostly too high, most of all in the magnets Fe and FeSn, at 1.7 and 2.6 times the measured."}, "notes": ["BoltzTraP2 interpolated the bands from 324 irreducible k-points. The sums over the Fermi surface are at 300 K, without spin–orbit coupling. The plasma frequency is Drude's, unscreened. All electrons are taken to have one mean free path λ, which isn't calculated. Correlations that make electrons heavier are left out.", "These are the figures of the magnetic order that is given, and can change much with that order.", "The remaining notes are on the crystal's structure and ground state.", "r²SCAN can give a metal moments that are too large, or that the real one lacks, and can choose the wrong order."], "structure": {"cell": {"a": 3.162, "c": 7.662}, "sites": [["Sc", "2g", 0, 0, 0.2789], ["Ti", "1c", 0.5, 0.5, 0], ["Cu", "1d", 0.5, 0.5, 0.5]], "relaxed_in": "r²SCAN", "starting_structure": "a calculated one from the Alexandria database"}, "values": {"plasma_frequency_eV": 2.92, "rms_fermi_velocity_1e5_m_per_s": 2.47, "resistivity_times_mean_free_path_1e-16_ohm_m2": 15.7, "lowest_plasma_frequency_eV": 2.4, "highest_plasma_frequency_eV": 3.15, "resistivity_times_mean_free_path_along_best_axis_1e-16_ohm_m2": 14.9, "resistivity_times_mean_free_path_along_worst_axis_1e-16_ohm_m2": 17.8}, "ground_state": {"method": "r²SCAN", "program": "dft", "energy_above_hull_meV_per_atom": 98, "magnetic_order": "antiferromagnetic"}, "notes_on_the_results": {"notes": ["The plasma frequency is 3.15 eV in the ab plane and 2.40 along c, with a root mean square of 2.92. On their own k-mesh, these sums have 1.03 states per eV and atom at the Fermi level.", "The resistivity times λ is 14.9 × 10⁻¹⁶ Ω m² in the ab plane and 17.8 along c, with a harmonic mean of 15.7."]}, "run_times": {"this_property": ["r²SCAN single point with band energies, 5 runs (8 atoms, 576 k-points, spin-polarised): from 22 s (bands at 147 k-points) to 29 s (bands at 320 k-points) on 16 vCPUs (Intel Xeon), summing to 2.1 min.", "BoltzTraP2, band interpolation and Boltzmann transport, 3 runs (8 atoms): from 4 s (12 bands, 60 irreducible k-points) to 4 s (14 bands, 324 irreducible k-points) on 4 vCPUs (Intel Xeon), summing to 12 s.", "Together these used 34 vCPU-minutes."]}}